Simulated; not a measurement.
{"formula": "FeAsS", "space_group": "P2_1/c", "property": "point defect", "of": {"defect": "interstitial H"}, "method": {"name": "HSE06 supercell at one k-point, with the atoms held where r²SCAN left them after a search in PBEsol, and corrected for its size", "program": "VASP 6.6.1, with our DFT code for the band gap and the permittivities, and pydefect 0.10.1 for the correction"}, "notes": ["Charges from +1 to −1 were calculated, in a supercell of 72 atoms whose images lie 10.7 Å apart. There, at one mean-value k-point, away from Γ, VASP relaxed 14 defect structures with PBEsol, and then, with r²SCAN, the best at each charge that the defect held. A relaxation stops, often at its first step in the second functional, once it is predicted to gain under 4 meV more in the first or 8 meV in the second, and that gain is counted. One that runs out of steps may have up to 50 meV left. The size correction (after Kumagai and Oba) uses a static permittivity of 29 to 33 by axis.", "HSE06 may make the gap of a non-magnetic compound of Fe far too wide, as it does pyrite's by over 1 eV, so levels may lie nearer one edge or both than is given."], "caution": "Some of these results are doubtful; see the notes after them.", "structure": {"cell": {"a": 5.697, "b": 5.643, "c": 5.714, "beta": 111.72}, "sites": [["Fe", "4e", 0.2126, 0.0087, 0.2038], ["As", "4e", 0.3527, 0.6304, 0.1288], ["S", "4e", 0.1523, 0.1304, 0.8225]], "relaxed_in": "r²SCAN", "starting_structure": "a measured one from the Crystallography Open Database"}, "values": {"host_band_gap_eV": 1.28, "stable_charges": null, "transition_levels": null}, "ground_state": {"method": "r²SCAN", "program": "our DFT code", "energy_above_hull_meV_per_atom": 5, "magnetic_order": "none"}, "notes_on_the_results": {"notes": ["VASP then ran HSE06 on three of the defect's structures and on the perfect cell, with the atoms held. Those are the states that were stable in r²SCAN or might become so, and the hybrid hasn't tested any other charge. The valence-band top is the perfect cell's highest level, moved by r²SCAN's step from its k-point to the true top, and the gap of 1.3 eV is HSE06's by our DFT code.", "The defect seems to be neutral at every Fermi level, with no level found in the gap. No positive state was found to be stable in the gap. No negative state was found to be stable in the gap.", "Counting from the valence-band top, the study from r²SCAN's energies, in the same gap, has (+1/0) at 1.10 eV.", "At a charge of 0, with one unpaired electron, it has 1 Fe at 1.48 Å and 1 As at 1.81 Å.", "At a charge of 0, HSE06 leaves a force of 1.2 eV/Å, net of any in the perfect cell, on an atom, so that state might gain up to some tenths of an eV by relaxing. At a charge of 0 a carrier has a wide orbital, which in so small a cell gains up to 0.13 eV too much by exchange with itself, so it may be bound that much less.", "At a charge of 0 the host's own atoms have taken moments in the hybrid, which the runs without spin lack. That can make it far too stable, so these levels and energies can't be trusted. This method has missed carriers that trap themselves on low-spin Co in its oxides, so it may miss one on Fe here, and a level near a band edge may in truth be deeper.", "In our runs such a defect very seldom keeps an odd electron at every Fermi level, so another stable charge and its level may well have been missed. Only its likeliest places were calculated, so a lower one may have been missed. Only the nearest neighbours are listed, so longer bonds may be left out.", "The remaining notes are on the crystal's structure and ground state.", "At its size, the gap in r²SCAN is typically 20 to 40% too narrow, by our tests, and can be under half the real one."], "on_the_method": {"known_error": "This sort of defect wasn't checked systematically, but donors' levels deeper than 0.1 eV were 0.3 eV from measured ones on average, and anion vacancies' 0.5 eV."}}, "run_times": {"this_property": ["Our DFT code, r²SCAN single point (12 atoms, 48 k-points): 8 s on 4 vCPUs (AMD EPYC).", "Our DFT code, HSE06 single point with band energies (12 atoms, 96 k-points, bands at 7 k-points): 3.3 min on 16 vCPUs (AMD EPYC).", "Our DFT code, HSE06 single point (12 atoms, 96 k-points): 1.8 min on 16 vCPUs (AMD EPYC).", "Our DFT code, r²SCAN single point with band energies (12 atoms, 5×5×5 k-mesh, bands at 4 k-points): 16 s on 4 vCPUs (AMD EPYC).", "Our DFT code, r²SCAN DFPT Γ-point phonons, permittivity and Born charges with their ground state (12 atoms, 150 k-points, further k-points of its own for the field's response): 57 s on 16 vCPUs (AMD EPYC).", "pydefect, finite-size charge corrections, 16 runs: 2 to 3 s each on 4 vCPUs (AMD EPYC), summing to 36 s.", "Its runs, timed or not, include those on the perfect crystal, and the semilocal search for the defect's structures."]}}